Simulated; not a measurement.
{"formula": "Cs2NiH6", "space_group": "Fm-3m", "property": "elastic stiffness", "method": {"name": "r²SCAN, from the stresses under strains of about 1% with the atoms relaxed, at 0 K", "program": "dft", "known_error": "In our tests of r²SCAN on semiconductors and insulators without moments, the bulk modulus was typically 6% from the measured one (167 crystals), and the shear modulus 4%, mostly too high (57)."}, "notes": ["The constants are the independent ones, in Voigt's notation.", "The first three moduli are a polycrystal's, as Hill's means of Reuss's and Voigt's bounds, and they give the sound speeds and the Debye temperature. The hydrostatic bulk modulus is a single crystal's, in the limit of zero pressure. The minimum conductivity is Cahill's estimate of what vibrations alone would carry in the same solid fully disordered, at high temperature, and isn't the crystal's.", "An elastically stable crystal can still have unstable vibrations.", "The remaining notes are on the crystal's structure and ground state.", "The gap in r²SCAN is typically 20 to 30% too narrow, by our tests."], "structure": {"cell": {"a": 8.78}, "sites": [["Cs", "8c", 0.25, 0.25, 0.25], ["Ni", "4a", 0, 0, 0], ["H", "24e", 0.1708, 0, 0]], "relaxed_in": "r²SCAN", "starting_structure": "a calculated one from the Alexandria database"}, "values": {"bulk_modulus_GPa": 14.4, "shear_modulus_GPa": 5.9, "young_modulus_GPa": 15.5, "poisson_ratio": 0.32, "elastically_stable": true, "elastic_constants_GPa": {"C11": 22.1, "C12": 10.5, "C44": 5.9}, "density_g_per_cm3": 3.24, "hydrostatic_bulk_modulus_GPa": 14.4, "bulk_modulus_bounds_GPa": [14.4, 14.4], "shear_modulus_bounds_GPa": [5.9, 5.9], "universal_anisotropy_index": 0.0, "bulk_over_shear_modulus": 2.45, "young_moduli_along_x_y_z_GPa": [15.3, 15.3, 15.3], "linear_compressibilities_along_x_y_z_per_TPa": [23.2, 23.2, 23.2], "longitudinal_sound_speed_km_per_s": 2.62, "transverse_sound_speed_km_per_s": 1.35, "mean_sound_speed_km_per_s": 1.51, "debye_temperature_K": 169, "minimum_lattice_thermal_conductivity_W_per_m_K": 0.42}, "ground_state": {"method": "r²SCAN", "program": "dft", "energy_above_hull_meV_per_atom": 0, "magnetic_order": "none"}, "run_times": {"this_property": ["r²SCAN relaxation in a fixed cell for the elastic constants, 3 runs (9 atoms, 5×5×5 k-mesh): from 7 s (1 step) to 11 s (3 steps) on 4 vCPUs (Intel Xeon), summing to 28 s."]}}